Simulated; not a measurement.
{"formula": "MgNbOsGa", "space_group": "F-43m", "property": "refractive index and optical absorption", "method": {"name": "r²SCAN by independent particles, moved to HSE06's gap, without excitons, local fields, phonons or spin–orbit coupling", "program": "dft", "known_error": "In our tests on 54 crystals with direct gaps over 1.2 eV, it missed the refractive index measured below the gap by 3% on average, while Abbe numbers were about a quarter too high, and absorption near the edge was often only half the measured."}, "notes": ["If p, d or f levels of Os form a band edge, spin–orbit coupling mixes them, which can brighten a weak or forbidden transition, though not one that parity forbids.", "The onsets share the error of HSE06's gap. In our tests on 13 compounds of Ru, Rh or Os without moments, to which it gave under 2.3 eV, HSE06's gap was always wider than the measured one, by 0.35 eV on average.", "The remaining notes are on the crystal's structure and ground state.", "In an intermetallic compound, boride, carbide or silicide of a transition metal, the gap in r²SCAN can be too wide as well as too narrow."], "caution": "Some of these results are doubtful; see the notes after them.", "structure": {"cell": {"a": 6.272}, "sites": [["Mg", "4a", 0, 0, 0], ["Nb", "4c", 0.25, 0.25, 0.25], ["Os", "4b", 0.5, 0.5, 0.5], ["Ga", "4d", 0.75, 0.75, 0.75]], "relaxed_in": "r²SCAN", "starting_structure": "a calculated one from the Open Quantum Materials Database"}, "values": {"refractive_index_at_long_wavelengths": 4.79, "electronic_permittivity": 23.0, "refractive_index_at_589_nm": 6.15, "abbe_number": null, "onset_of_direct_absorption_at_1_per_μm_eV": 1.7, "onset_above_band_gap_eV": 0.77, "onset_of_direct_absorption_at_10_per_μm_eV": 1.77, "direct_absorption_at_589_nm_per_μm": 85, "efficiency_of_an_ideal_solar_cell_0.5_μm_thick_by_direct_absorption_percent": 14.8}, "ground_state": {"method": "r²SCAN", "program": "dft", "energy_above_hull_meV_per_atom": 10, "magnetic_order": "none"}, "notes_on_the_results": {"notes": ["Every transition is moved up by 0.28 eV, which makes the least direct gap 1.38 eV, as in HSE06. The band gap in HSE06 is 0.93 eV, and without phonons nothing is absorbed between the two.", "The transition across r²SCAN's least direct gap, at L, is weak: its Kane energy 2|p|²/m is 0.12 eV, as a mean over polarisations. That is summed over the 2 transitions within about 0.03 eV of the lowest. The first transition at that point whose mean Kane energy is 1 eV or more lies 0.72 eV higher.", "Direct absorption that is under 1 per μm, but can still matter in a thick piece, begins at the least direct gap of 1.38 eV.", "Up to 8 eV, the mean ε₂, smoothed by 0.1 eV, has peaks of 47 at 2.1 eV and 22 at 4.6 eV.", "Light of 589 nm lies above the direct gap, so the index there is the real part of a complex one, which we haven't tested and which can change fast with the wavelength. The index doesn't rise from 656 nm to 486, where it is 8.10 and 4.26, so it has no Abbe number.", "Sunlight (AM1.5G) offers 51.7 mA/cm² above the band gap of 0.93 eV, of which a film 500 nm thick on a mirror, with no reflection at its front, absorbs 25.7 by direct transitions. With only the radiative loss of a perfect absorber with that gap, a film's efficiency would be 14.8%. With so indirect a gap a real film also absorbs with a phonon's help, as silicon does, and could be far more efficient.", "Spin–orbit coupling, which is left out, narrows the band gap by 0.05 eV, but hardly changes the least direct one."]}, "run_times": {"this_property": ["HSE06 single point with band energies (4 atoms, 6×6×6 k-mesh, bands at 3 k-points): 7 s on 16 vCPUs (Intel Xeon).", "r²SCAN single point with independent-particle optics (4 atoms, 8×8×8 k-mesh, 50 bands, k·p interpolation between the k-points): 20 s on 4 vCPUs (Intel Xeon).", "r²SCAN single point with independent-particle optics (4 atoms, 8×8×8 k-mesh, 1 k-point for the optics, 17 empty bands): 8 s on 4 vCPUs (Intel Xeon).", "Together these used 3.7 vCPU-minutes."]}}